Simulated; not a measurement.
{"formula": "La3Ni2As2N3", "space_group": "I4/mmm", "property": "optical response and colour of a metal", "method": {"name": "r²SCAN", "program": "dft", "known_error": "In our tests on 21 metals, its reflectance near 633 nm missed the measured one by 4 percentage points in the median, but by 19 to 28 in copper, TiN and AuAl₂, and in an earlier test by 38 in VN."}, "notes": ["The spectrum is that of independent particles, without local fields or spin–orbit coupling. The free electrons' damping isn't calculated, but taken as 0.1 eV. The transitions between bands are smeared by 0.1 eV, and their lifetimes, which would smooth peaks and dips, are left out.", "A reflectance is a flat surface's at normal incidence, and the colour is that of its mirror reflection in daylight. They and ε are means over polarisations. The film is free-standing and has that mean ε, and the sunlight is AM1.5G. The sphere is far smaller than the wavelength, and a value for a range is a mean over photon energy. The dip is the lowest clear local minimum from 390 to 750 nm, and its place is only rough.", "r²SCAN misplaces the f levels of La, so the transitions from or to them are unreliable.", "The lowest plasmon is taken as the first energy at which ε₁ rises through zero with an ε₂ under 2, or under 5 if that zero is sharp. The strongest peak of energy loss can lie far higher. Over 8 eV ε₁ often grazes zero, so the plasmon can be many eV wide, and another zero could have counted. Its energy hasn't been tested against measurement."], "values": {"unscreened_plasma_energy_of_free_electrons_eV": 3.0, "least_unscreened_plasma_energy_over_polarisations_eV": 1.13, "polarisation_of_plasmon_and_onset": "across c", "lowest_plasmon_eV": 12.83, "interband_onset_eV": null, "reflectance_percent": {"450 nm": 32, "550 nm": 31, "633 nm": 31, "650 nm": 30}, "permittivity_at_633_nm": {"ε1": 8.1, "ε2": 9.0}, "dip_in_reflectance": {"wavelength_nm": 720, "reflectance_percent": 24}, "interband_ε2": {"0.5 eV": 4.1, "0.75 eV": 9.4, "1 eV": 7.9, "1.25 eV": 6.6, "1.5 eV": 4.3, "2 eV": 8.4, "3 eV": 9.1, "5 eV": 6.3}, "colour_CIELAB": {"L*": 63, "a*": -1, "b*": -2, "C*": 2}, "sunlight_absorbed_by_an_opaque_piece_percent": 63, "daylight_through_a_10_nm_film_percent": 45, "width_of_hyperbolic_range_eV": 0.21, "absorption_of_a_small_sphere_in_water_um2_per_um3": {"400 to 700 nm": 11, "700 to 1350 nm": 11}, "mean_interband_ε2_from_800_to_2500_nm": 6.7}, "structure": {"cell": {"a": 3.858, "c": 22.185}, "sites": [["La", "2a", 0, 0, 0], ["La", "4e", 0, 0, 0.3822], ["Ni", "4d", 0, 0.5, 0.25], ["As", "4e", 0, 0, 0.1936], ["N", "2b", 0, 0, 0.5], ["N", "4e", 0, 0, 0.1086]], "relaxed_in": "r²SCAN", "starting_structure": "a guess, made by putting other elements into another crystal's structure, and relaxing or resizing it with learned potentials"}, "ground_state": {"method": "r²SCAN", "program": "dft", "energy_above_hull_meV_per_atom": 0, "magnetic_order": "none"}, "notes_on_the_results": {"notes": ["The free electrons' plasma energy is 3.00 eV (3.6 across c and 1.1 along c). The plasmon is given for light polarised across c, where the crystal conducts best. That polarisation's ε₁ first rises through zero at 1.58 eV, but with an ε₂ of 4.0 that is too damped to count as a plasmon. With such a loss a zero counts only if its width is under a fifth of its energy, and this one's width is 0.56 eV. The lowest zero that is sharp, or has little loss, is the plasmon at 12.83 eV.", "Up to 8 eV, the mean ε₂ of the transitions between bands has local peaks of 11 at 0.8 eV, 9.2 at 3.0 eV, 8.4 at 6.5 eV and 8.4 at 7.6 eV. For light polarised across c, the ε₂ of the transitions between bands is already over 1 at 0.3 eV, the lowest energy that is looked at, so no onset is given. A clear window, in which it stays under 1 just above the plasmon, is looked for only where the plasmon lies under 5 eV.", "At 633 nm, by axis, ε is 6.4 + 3.3i across c and 11 + 20i along c. Depending on the polarisation, it reflects 22% across c and 49% along c, a contrast of 27 points.", "Between 0.5 and 5 eV, a small sphere of it in water absorbs with its most prominent peak at 1.52 eV, where its cross-section for each volume is 17 μm² per μm³ and ε is −0.76 + 4.9i for the polarisation that absorbs most. By 5 eV that cross-section has risen further, to 33. The sphere's plasmon needs ε₁ near −3.5 and a small ε₂.", "From 0.45 eV to 0.66 eV the crystal is hyperbolic: ε₁ is negative for one polarisation and positive for another, and in both larger in size than ε₂. The loss matters least at 0.57 eV, where ε is −24 + 10i across c and 9.5 + 4.1i along c. Its lower end is set by the positive ε₁, and just beyond it ε is 6.1 + 6.5i along c. Its upper end is set by the negative ε₁, and just beyond it ε is −8.9 + 10i across c."]}, "run_times": {"this_property": ["r²SCAN single point with independent-particle optics (10 atoms, 400 k-points, 100-point k-mesh for the optics, 154 bands, k·p interpolation between the k-points): 83 s on 4 vCPUs (AMD EPYC)."]}}